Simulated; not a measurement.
{"material": "amorphous SiO₂/largely crystalline HfO₂ with an oxide layer of 50% Eu and 50% Lu, at 10.9×10¹⁴ cations/cm²", "family": "thinner and thicker dipole layers between amorphous silica and largely crystalline hafnia", "design": {"dopant": "Eu", "codopant": "Lu", "share": 50, "cations": 12}, "added_cations_1e14_per_cm2": {"Eu": 5.44, "Lu": 5.44}, "method": "Learned potentials made this structure. NEP89 quenched the two films, and PET-MAD relaxed them, and then, with every mass set to 25 u, melted the middle of the stack at 5000 K, held it at 3200 K for 4.5 ps, cooled it to 1400 K in 9 ps and then to 100 K, and relaxed it. r²SCAN in VASP at 420 eV (PAW, Γ point, dipole correction) then relaxed it for up to 12 steps, towards 0.12 eV/Å. Atoms tagged 0 stayed where the potentials put them, and those tagged 2 moved as one body. A threshold shift is the vacuum step of a blank, which is the same stack with a layer of HfO₂, less this stack's. The learned potential is poor for open 4f shells, so it melted Y in place of Eu, and only the DFT relaxation tells the two apart. There Eu is trivalent, with its 4f electrons held in the core, so their levels are left out of the gap. Our DFT code has no PAW file of Eu, Gd or Yb with 4f in the core, so VASP calculated these cells. The undoped ones are our DFT code's. The blank's layer has as many cations as this one. What HSE06 adds to the blank is taken from a blank with eight. No cell was tested for whether bonds still join the silica to the hafnia.", "check_against_measurements": "At this dose the method failed its check. With La, Al and Y, mean shifts from the blank were 0.37 V off, where predicting no shift gives 0.29, though the three came out in the measured order. From the stack with no layer, which wasn't the check's zero, they were 0.20 V off. The measured values were interpolated or scaled from other doses, and the other elements and quantities are unchecked at this one. No measured shift was compared for Eu. No measured shift was compared for Lu.", "limits": "There is no silicon channel, gate metal or fixed charge, and the layer was put at the interface by hand. The potentials have no explicit long-range electrostatics. PET-MAD's energies favour large dipoles more than r²SCAN's do, so it probably exaggerates differences between layers. The slab's free faces can set its gap. The melt's height is fixed by an assumed volume for each oxide, which the added thickness mostly repeats.", "note": "This is one small glass. Its step scatters from glass to glass by 0.6 to 1.2 V, depending on the layer, so only the mean of many is a prediction. A state's shares are of its weight inside VASP's PAW spheres, and another division would give other shares.", "zero_of_the_shifts": "The blank only adds HfO₂ to HfO₂, which should shift nothing, yet its vacuum step lies 0.41 ± 0.05 V from that of the stack with no layer, for an unknown cause. So the zero of these shifts is unsure by about that much, and those from the blank were mostly more negative than the measured ones.", "threshold_shift_of_all_cells_V": {"mean": -0.545, "standard_error": 0.083, "cells": 128, "mean_from_the_stack_with_no_layer": -0.135}, "r2SCAN": {"vacuum_step_hafnia_less_silica_eV": -1.978, "slab_gap_eV": 3.366, "highest_filled_state_shares": {"Si": 0.0, "O": 0.92, "Hf": 0.0, "Lu": 0.0, "Eu": 0.07}, "lowest_empty_state_shares": {"Si": 0.0, "O": 0.15, "Hf": 0.85, "Lu": 0.0, "Eu": 0.0}, "threshold_shift_V": 1.336, "largest_force_left_eV_per_angstrom": 0.44, "dopants": {"Eu": {"effective_coordination_number": 5.08, "oxygen_bond_angstrom": 2.281, "share_of_its_oxygens_on_Si": 0.74, "share_of_its_oxygens_on_Hf": 0.3}, "Lu": {"effective_coordination_number": 5.47, "oxygen_bond_angstrom": 2.195, "share_of_its_oxygens_on_Si": 0.4, "share_of_its_oxygens_on_Hf": 0.67}}, "Si_O_Si_bridges": 36, "oxygens_on_one_Si": 24, "O_O_bonds": 0}, "structure_from_the_learned_potentials": {"cell_angstrom": [10.5, 10.5, 31.0], "elements": "Si Si O O Si O Si O Si Si O O O O O O Si O O Si O O Si O O O O O Si O O O O Si O O Si Si O O Si O Si Si O O Si Si O O O O O O Si O O O O O O O Si O O Si O Si Si O O Si O O O O O O Hf O Hf O O O Hf O O O O O O O Hf O O Hf O O O Hf O Hf Hf Hf Hf O Hf O Hf Hf O Hf O O O O O Hf O O Hf Hf O O Hf Hf O O O O O O O O O Hf Hf O O O Hf O Hf Hf O Lu Eu O Lu O Lu O O O Eu Eu O O Eu Eu O Lu Lu Eu O O O O Lu O O O O O", "tags": "010100001110000111011110010011111110011000011100010101100011100111101110222111122111211111221222111121221221211221212112212121111211122211211112111111111111111111111111111111", "positions_angstrom": [[4.026, 0.804, 6.258], [6.992, 3.764, 12.105], [7.85, 9.579, 5.412], [5.295, 7.49, 9.453], [6.425, 9.243, 6.17], [7.815, 1.216, 8.626], [9.622, 6.257, 6.088], [5.628, 2.714, 8.906], [4.646, 7.704, 10.898], [1.522, 7.298, 15.855], [5.539, 1.225, 15.928], [0.784, 2.546, 5.568], [5.471, 4.987, 5.619], [0.204, 5.222, 5.387], [9.85, 6.064, 7.706], [3.026, 7.809, 10.732], [6.72, 1.843, 9.731], [8.973, 8.745, 12.703], [6.724, 6.075, 7.68], [6.543, 6.446, 9.208], [8.646, 1.807, 15.262], [3.708, 4.207, 10.404], [8.305, 3.352, 14.793], [9.876, 7.841, 5.741], [8.093, 5.905, 5.578], [0.603, 7.894, 11.003], [2.8, 4.302, 5.507], [1.184, 4.244, 7.58], [4.155, 4.821, 11.868], [5.905, 0.731, 10.581], [1.496, 6.632, 8.908], [1.979, 1.746, 9.623], [4.683, 6.391, 11.872], [4.802, 4.082, 9.176], [5.967, 5.039, 9.796], [3.598, 0.368, 7.792], [8.024, 10.09, 8.536], [1.657, 8.021, 9.765], [2.922, 4.891, 12.892], [4.524, 2.376, 6.102], [1.084, 0.961, 5.871], [5.212, 10.276, 5.786], [9.383, 9.387, 5.982], [8.904, 10.034, 11.652], [8.013, 4.995, 12.097], [5.343, 8.905, 11.729], [1.238, 4.073, 5.968], [2.177, 0.593, 8.581], [4.113, 4.438, 7.759], [3.448, 0.076, 11.255], [6.049, 7.687, 5.772], [0.228, 5.752, 12.678], [2.629, 0.649, 5.39], [8.487, 9.682, 10.091], [6.388, 0.309, 17.002], [6.734, 9.429, 7.772], [9.28, 9.691, 7.587], [1.032, 0.646, 7.458], [7.461, 2.834, 10.827], [5.013, 0.591, 13.265], [1.812, 9.5, 9.156], [10.432, 10.447, 5.289], [4.257, 4.004, 6.202], [8.179, 5.913, 17.612], [7.84, 6.963, 9.907], [6.902, 4.949, 17.184], [10.39, 0.156, 11.941], [0.467, 5.274, 8.6], [4.942, 0.012, 11.694], [7.869, 0.521, 12.337], [2.622, 8.038, 16.764], [6.55, 6.152, 6.085], [5.547, 9.765, 24.899], [8.013, 8.346, 23.556], [2.998, 9.888, 25.012], [0.509, 1.438, 18.825], [1.211, 3.0, 21.274], [0.257, 1.194, 23.008], [10.12, 5.06, 17.918], [0.02, 9.916, 25.055], [9.849, 1.342, 24.702], [9.929, 7.512, 19.645], [0.275, 8.248, 22.959], [7.064, 9.674, 16.022], [9.616, 4.679, 24.569], [10.302, 4.772, 19.924], [9.709, 9.823, 20.753], [8.881, 3.426, 18.188], [3.239, 1.002, 19.267], [0.111, 4.826, 22.867], [3.109, 6.546, 24.94], [8.037, 4.494, 23.385], [3.353, 9.59, 18.35], [0.613, 3.005, 24.849], [8.482, 6.372, 25.03], [6.769, 9.95, 23.329], [8.938, 2.379, 20.853], [2.048, 0.369, 13.928], [5.479, 5.014, 22.855], [8.174, 8.39, 20.524], [5.577, 1.29, 23.093], [0.823, 8.442, 20.75], [4.252, 8.228, 24.45], [1.942, 3.001, 23.323], [4.156, 1.11, 21.029], [2.765, 8.255, 23.036], [1.654, 9.952, 23.406], [10.231, 10.124, 16.418], [4.304, 1.042, 24.703], [0.142, 1.276, 20.783], [8.226, 8.92, 18.478], [9.674, 8.021, 24.607], [0.422, 6.431, 24.911], [5.44, 8.013, 22.717], [2.842, 4.793, 23.095], [3.647, 2.937, 21.565], [5.83, 1.732, 25.711], [1.936, 4.788, 20.284], [4.312, 7.748, 18.61], [8.7, 2.951, 25.411], [6.978, 6.32, 23.512], [8.986, 4.671, 21.394], [8.088, 0.862, 23.981], [7.373, 2.936, 13.492], [4.372, 4.929, 24.604], [10.124, 8.714, 17.864], [3.864, 5.908, 20.471], [7.223, 4.27, 20.663], [1.62, 10.24, 21.394], [3.528, 3.006, 24.773], [2.948, 0.344, 16.755], [1.537, 6.593, 21.282], [2.138, 5.827, 15.569], [5.601, 6.758, 24.887], [2.782, 1.137, 23.182], [1.736, 6.456, 23.342], [3.59, 1.025, 15.016], [6.519, 7.399, 19.837], [6.06, 4.284, 25.391], [1.384, 9.076, 18.899], [7.441, 2.624, 19.399], [6.961, 9.744, 21.369], [4.786, 7.692, 20.727], [6.889, 2.799, 24.471], [1.508, 5.73, 18.508], [9.622, 1.704, 17.18], [1.942, 6.893, 12.612], [7.49, 1.16, 17.877], [6.438, 7.943, 17.715], [10.416, 4.719, 9.993], [2.331, 2.296, 17.787], [5.408, 3.916, 12.335], [0.065, 7.129, 16.682], [5.709, 6.046, 16.861], [9.152, 6.921, 11.509], [1.75, 1.208, 11.665], [5.403, 9.942, 17.945], [5.727, 1.975, 20.246], [3.519, 5.952, 17.611], [7.005, 0.61, 14.212], [6.245, 3.971, 18.31], [1.367, 4.001, 14.583], [5.089, 4.17, 20.712], [0.148, 9.921, 14.181], [0.563, 3.529, 16.836], [3.998, 9.474, 20.506], [8.281, 6.568, 21.737], [9.652, 4.084, 14.399], [10.015, 3.963, 11.92], [7.341, 4.124, 15.836], [1.018, 2.87, 12.802], [3.217, 3.912, 18.898], [1.23, 8.04, 14.423], [2.9, 2.757, 15.542]]}, "structure_after_r2SCAN": {"cell_angstrom": [10.5, 10.5, 31.0], "elements": "Si Si O O Si O Si O Si Si O O O O O O Si O O Si O O Si O O O O O Si O O O O Si O O Si Si O O Si O Si Si O O Si Si O O O O O O Si O O O O O O O Si O O Si O Si Si O O Si O O O O O O Hf O Hf O O O Hf O O O O O O O Hf O O Hf O O O Hf O Hf Hf Hf Hf O Hf O Hf Hf O Hf O O O O O Hf O O Hf Hf O O Hf Hf O O O O O O O O O Hf Hf O O O Hf O Hf Hf O Lu Eu O Lu O Lu O O O Eu Eu O O Eu Eu O Lu Lu Eu O O O O Lu O O O O O", "tags": "010100001110000111011110010011111110011000011100010101100011100111101110222111122111211111221222111121221221211221212112212121111211122211211112111111111111111111111111111111", "positions_angstrom": [[4.026, 0.804, 6.258], [7.052, 3.766, 12.094], [7.85, 9.579, 5.412], [5.33, 7.488, 9.447], [6.425, 9.243, 6.17], [7.815, 1.216, 8.626], [9.622, 6.257, 6.088], [5.628, 2.714, 8.906], [4.65, 7.674, 10.874], [1.648, 7.256, 15.745], [5.817, 1.022, 15.743], [0.784, 2.546, 5.568], [5.471, 4.987, 5.619], [0.204, 5.222, 5.387], [9.85, 6.064, 7.706], [3.045, 7.828, 10.679], [6.745, 1.866, 9.716], [8.845, 9.02, 12.782], [6.724, 6.075, 7.68], [6.56, 6.425, 9.207], [8.916, 1.615, 15.046], [3.73, 4.107, 10.431], [8.465, 3.188, 14.699], [9.876, 7.841, 5.741], [8.093, 5.905, 5.578], [0.615, 7.904, 11.038], [2.8, 4.302, 5.507], [1.184, 4.244, 7.58], [4.189, 4.738, 11.88], [5.958, 0.699, 10.522], [1.478, 6.642, 8.927], [2.045, 1.825, 9.539], [4.585, 6.353, 11.86], [4.795, 4.064, 9.17], [5.922, 5.053, 9.808], [3.598, 0.368, 7.792], [8.024, 10.09, 8.536], [1.642, 8.04, 9.774], [2.958, 4.715, 12.903], [4.524, 2.376, 6.102], [1.084, 0.961, 5.871], [5.212, 10.276, 5.786], [9.383, 9.387, 5.982], [9.016, 10.164, 11.534], [8.033, 5.032, 12.134], [5.41, 8.842, 11.718], [1.238, 4.073, 5.968], [2.177, 0.593, 8.581], [4.113, 4.438, 7.759], [3.521, -0.001, 11.16], [6.049, 7.687, 5.772], [0.236, 5.742, 12.638], [2.629, 0.649, 5.39], [8.536, 9.619, 10.057], [6.615, 0.104, 16.848], [6.734, 9.429, 7.772], [9.28, 9.691, 7.587], [1.032, 0.646, 7.458], [7.449, 2.943, 10.738], [5.161, 0.532, 13.162], [1.779, 9.534, 9.187], [10.432, 10.447, 5.289], [4.257, 4.004, 6.202], [8.365, 5.738, 17.456], [7.863, 6.901, 9.926], [7.078, 4.77, 17.057], [10.562, 0.099, 11.798], [0.467, 5.274, 8.6], [5.008, -0.047, 11.609], [8.06, 0.81, 12.042], [2.826, 7.938, 16.6], [6.55, 6.152, 6.085], [5.749, 9.565, 24.665], [8.214, 8.146, 23.323], [3.199, 9.689, 24.778], [0.688, 1.293, 18.641], [1.405, 2.811, 21.076], [0.452, 1.0, 22.784], [10.288, 4.906, 17.743], [0.222, 9.716, 24.822], [10.05, 1.142, 24.469], [10.124, 7.332, 19.483], [0.478, 8.046, 22.734], [7.266, 9.405, 15.921], [9.817, 4.479, 24.336], [10.49, 4.582, 19.73], [9.919, 9.648, 20.481], [9.036, 3.286, 18.027], [3.412, 0.823, 19.096], [0.308, 4.647, 22.643], [3.31, 6.346, 24.706], [8.238, 4.294, 23.152], [3.558, 9.421, 18.16], [0.814, 2.805, 24.615], [8.683, 6.172, 24.796], [6.97, 9.75, 23.096], [9.13, 2.188, 20.651], [2.252, 0.441, 13.876], [5.68, 4.819, 22.632], [8.362, 8.191, 20.345], [5.778, 1.09, 22.86], [1.037, 8.25, 20.541], [4.454, 8.028, 24.217], [2.143, 2.801, 23.09], [4.354, 0.914, 20.831], [2.966, 8.055, 22.803], [1.855, 9.752, 23.172], [10.415, 10.053, 16.386], [4.505, 0.842, 24.469], [0.333, 1.087, 20.582], [8.379, 8.723, 18.341], [9.876, 7.821, 24.374], [0.623, 6.232, 24.678], [5.635, 7.83, 22.485], [3.044, 4.593, 22.862], [3.861, 2.729, 21.372], [6.031, 1.532, 25.477], [2.1, 4.621, 20.068], [4.514, 7.562, 18.412], [8.901, 2.752, 25.178], [7.18, 6.12, 23.279], [9.168, 4.459, 21.19], [8.289, 0.662, 23.748], [7.535, 2.872, 13.393], [4.573, 4.729, 24.371], [10.283, 8.636, 17.766], [4.059, 5.702, 20.251], [7.404, 4.057, 20.496], [1.796, 10.052, 21.191], [3.73, 2.806, 24.54], [3.201, 0.23, 16.596], [1.756, 6.412, 21.065], [2.208, 5.782, 15.361], [5.802, 6.558, 24.653], [2.984, 0.937, 22.948], [1.937, 6.256, 23.108], [3.85, 0.999, 14.91], [6.705, 7.226, 19.667], [6.262, 4.085, 25.157], [1.602, 8.894, 18.725], [7.622, 2.442, 19.225], [7.186, 9.582, 21.155], [4.952, 7.486, 20.496], [7.091, 2.599, 24.238], [1.671, 5.571, 18.319], [9.811, 1.594, 17.026], [2.037, 6.82, 12.603], [7.719, 0.986, 17.697], [6.631, 7.771, 17.54], [10.433, 4.679, 9.98], [2.521, 2.116, 17.644], [5.476, 3.908, 12.384], [0.22, 7.064, 16.59], [5.937, 5.895, 16.661], [9.104, 7.04, 11.622], [1.883, 1.292, 11.596], [5.602, 9.776, 17.804], [5.904, 1.785, 20.025], [3.716, 5.724, 17.373], [7.252, 0.274, 13.968], [6.382, 3.845, 18.213], [1.502, 3.881, 14.531], [5.271, 3.965, 20.489], [0.296, 10.031, 14.139], [0.757, 3.36, 16.707], [4.186, 9.28, 20.315], [8.474, 6.355, 21.529], [9.765, 4.062, 14.446], [10.004, 3.994, 11.895], [7.448, 3.834, 15.778], [0.932, 2.839, 12.803], [3.375, 3.726, 18.724], [1.315, 8.071, 14.362], [3.143, 2.716, 15.485]]}, "run_times": ["melt and quench of 2 cells with the learned potential PET-MAD, 64 runs (174 atoms): 2,977 to 5,186 s each on 4 vCPUs (AMD EPYC, Intel Xeon).", "r²SCAN relaxation in VASP, 128 runs (174 atoms): 2,202 to 7,858 s each on 16 vCPUs (AMD EPYC, Intel Xeon).", "HSE06 single point in VASP, 4 runs (174 atoms): 1,638 to 2,605 s each on 16 vCPUs (AMD EPYC, Intel Xeon)."]}